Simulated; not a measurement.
{"formula": "Ta", "space_group": "Im-3m", "property": "dilute substitutional solute", "of": {"solute": "P"}, "method": {"name": "r²SCAN supercell, relaxed in a fixed cell and corrected for its strain", "program": "dft", "known_error": "In pure non-magnetic metals, plain r²SCAN missed 22 measured heats of solution by 0.13 eV on average and up to 0.5, 32 changes of volume by 0.6 Å³ and up to 3.8, with transition metals' the worst, and 18 bindings with a vacancy by 0.07 eV and up to 0.2, and all three heats at saturation were 0.3 to 0.7 eV too high."}, "notes": ["One atom of P took the place of one of Ta in a supercell of 54 atoms that repeats every 9.9 Å, and the atoms were relaxed in the fixed cell.", "No site between the atoms was calculated. Each relaxation kept its starting symmetry, so a lower form with less would have been missed. Zero-point motion and the entropy of vibrations are left out.", "The values leave out spin–orbit coupling.", "The remaining notes are on the crystal's structure and ground state.", "A real form can lie above another if it is made at high pressure or temperature. DFT can also misrank two forms, as r²SCAN puts rutile above anatase, and hcp Co above bcc."], "caution": "The crystal's structure or ground state is in some doubt; see the notes after the results.", "values": {"replaces": "Ta", "heat_of_solution_from_its_element_eV": -0.56, "heat_of_solution_at_saturation_eV": 2.11, "change_of_volume_Å3_per_solute_atom": -6.0, "strongest_binding_with_a_neighbouring_vacancy_eV": 0.75}, "structure": {"cell": {"a": 3.305}, "sites": [["Ta", "2a", 0, 0, 0]], "relaxed_in": "r²SCAN", "starting_structure": "a measured one from the Crystallography Open Database"}, "ground_state": {"method": "r²SCAN", "program": "dft", "energy_above_hull_meV_per_atom": 9, "magnetic_order": "none"}, "notes_on_the_results": {"notes": ["Its heat of solution is −0.56 eV, counted from black P (space group Cmce; measured enthalpies start from red P or else from white P, which lies higher), so dissolving it gives off heat. At saturation the heat is 2.11 eV, with a chemical potential, counted from the element at 0 K, of −2.67 eV for P, in equilibrium with solid Ta₃P from the Materials Project. The higher that is, the less dissolves.", "Relaxing moves the nearest atoms: 14 Ta by 0.01 Å inwards on average. By the cell's stress and the host's bulk modulus, each atom of P would shrink the crystal by 6.0 Å³, or 33% of a mean atom's volume. For the fixed cell's strain, 0.02 eV has been taken off its energy there. No moment was put on the solute.", "Its binding energy with a vacancy of Ta at 3.30 Å is 0.75 eV, so they attract. There the P moves 0.22 Å away from the empty site. With other neighbours it is 0.44 eV for Ta at 2.86 Å. Each is counted from the solute and the vacancy in cells of their own, with every cell corrected for its strain.", "The remaining notes are on the crystal's structure and ground state.", "The crystal lies 9 meV per atom above another structure of this formula, a measured one (COD 2105715) in space group P-42_1m."]}, "run_times": {"this_property": ["Choice of a supercell: 4 s on 16 vCPUs (Intel Xeon).", "r²SCAN single point, 3 runs (1 atom, 6,912 k-points): 4 to 5 s each on 4 vCPUs (AMD EPYC), summing to 14 s.", "r²SCAN single point, 8 runs: from 24 s (53 atoms, 3×3×3 k-mesh, spin-polarised) to 90 s (53 atoms, 128 k-points) on 16 vCPUs (AMD EPYC), summing to 7.1 min.", "r²SCAN relaxation in a fixed cell, 8 runs (3×3×3 k-mesh): from 13 s (54 atoms, 3 steps) to 61 s (53 atoms, 7 steps) on 16 vCPUs (AMD EPYC), summing to 4.7 min.", "Together these used 3.2 vCPU-hours.", "Its runs, timed or not, include those on the perfect crystal, but not any shared ones behind its elements' energies and its competing phases."]}}